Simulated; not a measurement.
{"material": "amorphous Ta₅₀Al₃₁Zr₁₉ oxide", "family": "amorphous high-κ oxides", "design": {"base": "Ta", "second": "Zr", "second_percent": 19, "third": "Al", "third_percent": 31, "fourth": null, "fourth_percent": 0, "nitrogen": 0}, "nominal_atomic_percent": {"Al": 10.02, "O": 67.69, "Ta": 16.16, "Zr": 6.14}, "method": "One cell of this glass, which learned potentials quenched from the melt and DFT then relaxed. One cell's values scatter about the glass's. Springs kept the hot anions from pairing. So fast a quench leaves more disorder than a real glass has, and the composition may really crystallise or unmix. VASP then calculated the cells in r²SCAN+rVV10 at one k-point, without spin. A cell counts as relaxed if no force is over 0.15 eV/Å. A learned potential proposes how the ions follow a strain or a field, and directions in which it slides are pinned. That can leave one cell's modulus a fifth too high. The moduli are Voigt's averages, an upper bound. Neighbours are counted within 1.32 times the cation's usual distance to its three nearest anions, and their means are over the cations. The mean bond length averages each kind of bond's median. The formation energy is from the elements' crystals and molecules, whose runs had their own cutoff and k-meshes, with no correction. The electrons' responses are plain r²SCAN's. The spectrum is of independent electrons on a finer mesh, with the empty bands raised by HSE06's shift. Tauc's line is fitted where α is 30,000 to 200,000 per cm, and no gap is given where it ends well below the cells' lowest transitions. The index is at 633 nm, from ε∞ in a finite field, with that spectrum's dispersion.", "check_against_measurements": {"summary": "Against measurements on dense films and bulk glasses of oxides and oxynitrides, this method's mean error, and its root-mean-square error in a change, were: density 1% low and 5% (45 cases); Young's modulus 18% low and 21% (29 cases); index 1% high and 3% (34 cases); dielectric constant κ 3% low and 37% (76 cases); Tauc gap 13% low and 23% (31 cases, and 1 with no value). Over amorphous materials of all sorts, they were 1% high and 2% for 50 bond lengths, and 1% high and 13% for 53 coordination numbers. No formation energy or thermal conductivity was compared.", "properties": {"density": {"bar": "met", "least_change_taken_as_resolved": "12%"}, "Young's modulus": {"bar": "missed, with an error in a change of 21% (23% among films), against a bar of 11% and 64% for predicting no change", "least_change_taken_as_resolved": "26%"}, "refractive index": {"bar": "missed, with an error in a change of 4.1% among films, against a bar of 3.5% and 19% for predicting no change", "least_change_taken_as_resolved": "7%"}, "dielectric constant κ": {"bar": "missed, with an error in a change of 37% (45% among films), against a bar of 15% and 90% for predicting no change", "least_change_taken_as_resolved": "57%"}, "Tauc gap": {"bar": "missed, with an error in a change of 23%, against a bar of 9% and 39% for predicting no change", "least_change_taken_as_resolved": "26%"}, "mean bond length": {"bar": "missed, with an error in a change of 2.7% among films, against a bar of 2% and 22% for predicting no change", "least_change_taken_as_resolved": "4%"}, "mean coordination number": {"bar": "missed, with an error in a change of 13% (15% among films), against a bar of 10% and 69% for predicting no change", "least_change_taken_as_resolved": "17%"}}}, "atoms_in_the_cell": {"Al": 10, "O": 67, "Ta": 16, "Zr": 6}, "density_g_per_cm3": 6.419, "youngs_modulus_gpa": 116.228, "mean_coordination": 5.688, "mean_bond_length_angstrom": 1.972, "formation_energy_ev_per_atom": -3.19, "static_dielectric_constant": 18.286, "refractive_index": 2.03, "tauc_gap_ev": 4.717, "bulk_modulus_gpa": 87.299, "shear_modulus_gpa": 45.469, "electronic_dielectric_constant": 3.976, "hse06_gap_between_levels_at_gamma_ev": 4.962, "failures": [], "structure_from_the_learned_potential": {"cubic_cell_side_angstrom": 10.838, "positions_angstrom": {"Al": [[10.351, 3.969, 2.739], [3.515, 0.835, 8.737], [7.776, 5.288, 2.995], [9.687, 9.465, 6.983], [7.822, 2.781, 3.784], [5.988, 0.11, 3.689], [1.395, 6.775, 1.364], [3.261, 7.285, 5.234], [5.55, 3.677, 1.21], [3.231, 1.314, 4.596]], "O": [[1.719, 3.974, 6.571], [10.141, 2.658, 6.859], [2.239, 7.843, 8.187], [9.096, 4.82, 1.626], [9.371, 8.081, 4.24], [9.191, 7.833, 9.751], [8.22, 4.918, 7.271], [0.12, 5.903, 8.431], [3.158, 5.456, 5.173], [4.373, 8.156, 4.179], [7.336, 1.103, 3.338], [2.101, 5.427, 0.337], [2.972, 8.991, 5.9], [2.208, 9.642, 3.546], [0.558, 3.315, 1.393], [8.909, 4.527, 4.119], [0.652, 3.434, 4.225], [0.492, 8.063, 2.306], [10.533, 10.794, 0.756], [3.21, 7.461, 1.706], [3.41, 5.313, 8.091], [9.529, 2.297, 3.192], [7.67, 2.436, 5.538], [6.645, 9.445, 4.51], [5.351, 5.43, 1.181], [3.036, 1.53, 2.869], [3.702, 3.273, 0.891], [5.718, 8.258, 2.098], [5.658, 1.884, 1.321], [6.041, 8.555, 8.016], [8.276, 1.542, 0.59], [1.389, 8.268, 10.686], [7.528, 2.254, 8.516], [0.826, 5.507, 2.862], [4.617, 0.861, 10.083], [8.505, 10.206, 8.194], [4.942, 10.58, 2.302], [7.836, 6.805, 2.006], [6.217, 3.523, 10.297], [3.846, 10.356, 7.594], [6.417, 0.209, 6.742], [4.559, 7.316, 6.524], [3.452, 2.392, 7.981], [10.543, 10.7, 3.681], [4.223, 7.719, 10.061], [10.648, 6.452, 0.274], [5.63, 3.885, 7.224], [9.393, 0.257, 6.092], [6.736, 3.859, 2.738], [2.956, 10.172, 1.027], [1.505, 7.25, 4.695], [1.86, 0.074, 8.774], [7.253, 6.493, 4.387], [6.987, 7.384, 10.574], [0.944, 3.483, 9.251], [5.891, 5.888, 8.804], [6.881, 10.155, 10.266], [0.426, 9.322, 6.034], [0.072, 9.179, 8.413], [8.237, 9.554, 2.197], [4.602, 0.194, 4.821], [1.717, 1.008, 5.462], [8.333, 5.044, 9.843], [2.182, 1.515, 0.048], [10.676, 5.507, 5.925], [8.819, 7.898, 6.882], [3.894, 2.816, 5.21]], "Ta": [[1.855, 3.599, 0.179], [6.94, 4.294, 8.597], [7.666, 8.267, 3.382], [3.79, 3.744, 6.792], [3.811, 1.194, 1.21], [8.762, 6.24, 0.316], [3.736, 9.035, 2.624], [5.312, 7.159, 0.671], [7.902, 1.227, 6.891], [0.461, 8.904, 3.922], [7.502, 8.89, 9.136], [1.911, 9.496, 7.351], [0.229, 4.108, 7.631], [0.269, 7.505, 9.373], [1.298, 5.222, 4.7], [4.339, 6.862, 8.345]], "Zr": [[10.77, 1.568, 5.001], [9.119, 0.549, 2.053], [6.674, 1.413, 10.374], [5.073, 9.465, 6.184], [1.317, 10.392, 10.73], [8.725, 6.201, 5.83]]}}, "structure_relaxed_by_dft": {"cubic_cell_side_angstrom": 10.736, "positions_angstrom": {"Al": [[10.506, 3.866, 2.566], [3.339, 0.971, 8.765], [7.662, 5.225, 3.026], [9.57, 9.335, 6.905], [7.729, 2.778, 3.764], [5.918, 0.165, 3.642], [1.466, 6.632, 1.313], [3.273, 7.234, 5.224], [5.496, 3.626, 1.157], [3.145, 1.303, 4.586]], "O": [[1.557, 3.998, 6.528], [9.935, 2.47, 6.673], [2.331, 7.911, 8.158], [9.17, 4.936, 1.903], [9.224, 7.854, 4.268], [9.226, 7.758, 9.73], [8.5, 4.743, 7.363], [0.233, 5.9, 8.198], [3.197, 5.402, 5.273], [4.325, 8.074, 4.114], [7.292, 1.092, 3.235], [2.157, 5.349, 0.147], [2.97, 8.94, 5.838], [2.118, 9.505, 3.51], [0.628, 3.205, 1.173], [8.453, 4.428, 4.392], [0.673, 3.357, 4.142], [0.417, 7.838, 2.263], [10.403, 10.673, 0.683], [3.208, 7.335, 1.707], [3.416, 5.39, 8.088], [9.456, 2.337, 3.12], [7.442, 2.294, 5.459], [6.593, 9.437, 4.502], [5.213, 5.354, 1.119], [2.974, 1.552, 2.854], [3.67, 3.205, 0.795], [5.704, 8.267, 2.147], [5.63, 1.839, 1.271], [5.934, 8.567, 8.041], [8.22, 1.606, 0.543], [1.446, 8.162, 10.649], [7.542, 2.254, 8.458], [1.044, 5.343, 2.77], [4.603, 0.766, 9.968], [8.521, 10.199, 8.144], [4.873, 10.501, 2.273], [7.53, 6.658, 1.932], [6.115, 3.495, 10.135], [3.717, 10.491, 7.472], [6.342, 0.215, 6.846], [4.593, 7.329, 6.475], [3.269, 2.635, 8.232], [10.412, 10.547, 3.583], [4.335, 7.718, 10.07], [10.65, 6.266, 0.2], [5.573, 3.851, 7.198], [9.237, 0.128, 5.906], [6.667, 3.804, 2.627], [2.865, 10.094, 1.027], [1.531, 7.13, 4.63], [1.698, 0.188, 8.606], [7.059, 6.491, 4.364], [7.044, 7.315, 10.422], [0.647, 3.451, 9.072], [5.981, 5.904, 8.618], [6.976, 10.014, 10.22], [0.37, 9.117, 5.94], [0.1, 9.075, 8.33], [8.254, 9.371, 2.171], [4.571, 0.273, 4.782], [1.662, 0.862, 5.466], [8.272, 4.926, 9.938], [2.233, 1.46, 10.591], [10.489, 5.484, 5.716], [8.558, 7.843, 6.99], [3.714, 2.767, 5.335]], "Ta": [[1.881, 3.539, 10.649], [6.924, 4.236, 8.549], [7.474, 8.195, 3.359], [3.684, 3.814, 6.848], [3.776, 1.182, 1.192], [8.752, 6.22, 0.368], [3.656, 8.945, 2.577], [5.433, 7.091, 0.728], [7.886, 1.193, 6.839], [0.38, 8.73, 3.853], [7.547, 8.775, 9.005], [1.863, 9.528, 7.212], [10.651, 4.088, 7.477], [0.405, 7.396, 9.265], [1.355, 5.134, 4.689], [4.385, 6.941, 8.313]], "Zr": [[10.63, 1.481, 4.905], [9.007, 0.547, 1.989], [6.631, 1.336, 10.218], [5.021, 9.489, 6.197], [1.263, 10.257, 10.541], [8.567, 6.136, 5.751]]}}, "run_times": ["melt and quench on the learned potential PET-MAD-S 1.6, 4 runs (99 atoms): 3,850 to 4,087 s each on 4 vCPUs (Intel Xeon).", "r²SCAN+rVV10 relaxation in VASP, 6 runs (99 atoms): 561 to 1,331 s each on 16 vCPUs (AMD EPYC).", "r²SCAN response to a field in VASP, 4 runs (99 atoms): 965 to 2,912 s each on 16 vCPUs (AMD EPYC, Intel Xeon).", "r²SCAN+rVV10 force constants in VASP, 4 runs (99 atoms): 609 to 785 s each on 16 vCPUs (AMD EPYC).", "r²SCAN+rVV10 elastic constants in VASP, 5 runs (99 atoms): 813 to 1,848 s each on 16 vCPUs (AMD EPYC, Intel Xeon).", "HSE06 levels in VASP, 4 runs (99 atoms): 145 to 275 s each on 16 vCPUs (AMD EPYC, Intel Xeon).", "r²SCAN optical spectrum in VASP, 4 runs (99 atoms): 613 to 1,094 s each on 16 vCPUs (AMD EPYC, Intel Xeon).", "melt and quench on the learned potential PET-MAD-S 1.6 (with VASP's single points, to correct its pressure), 2 runs (99 atoms): 8,200 to 8,402 s each on 4 vCPUs (AMD EPYC).", "r²SCAN+rVV10 elastic constants in VASP, with no result: 1,126 s on 16 vCPUs (AMD EPYC)."]}